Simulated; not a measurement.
{"formula": "InGaO3", "space_group": "P6_3/mmc", "property": "point defect", "of": {"defect": "Si on Ga's site"}, "method": {"name": "r²SCAN supercell at one k-point, searched from several starting structures in PBEsol, corrected for its size, and set against HSE06's band edges, with the energies of the states that are stable or nearly so from a larger supercell of 190 atoms", "program": "VASP 6.6.1, with our DFT code for the band edges and the permittivity, and pydefect 0.10.1 for the correction", "known_error": "Twenty donors' levels were 0.15 eV from measured ones on average, but the seven deeper than 0.1 eV were 0.4 off and the worst 1.4; formation energies were 0.5 eV off for Schottky and Frenkel pairs, nearly all in halides, and a like calculation of neutral oxygen vacancies was 0.8 eV off; those tests had no larger supercell."}, "notes": ["Charges from +1 to −1 were calculated, in a supercell of 90 atoms whose images lie 10.0 Å apart. There, at one mean-value k-point, away from Γ, VASP relaxed ten defect structures with PBEsol, and then, with r²SCAN, the best at each charge that the defect held. A relaxation stops, often at its first step in the second functional, once it is predicted to gain under 4 meV more in the first or 8 meV in the second, and that gain is counted. One that runs out of steps may have up to 50 meV left. The size correction (after Kumagai and Oba) uses a static permittivity of 9.6 to 16.1 by axis.", "The remaining notes are on the crystal's structure and ground state.", "The gap of an oxide of Zn, Cd, In or tetravalent Sn in r²SCAN is often half the real one."], "caution": "Some of these results are doubtful; see the notes after them.", "values": {"host_band_gap_eV": 3.28, "stable_charges": [1, 0], "transition_levels": [{"charges": "+1/0", "above_valence_band_eV": 3.25, "below_conduction_band_eV": 0.02, "kind": "shallow donor"}], "formation_energy_with_fermi_level_at_valence_band_top_eV": {"+1": -2.28, "0": 0.97}, "formation_energy_with_fermi_level_in_mid_gap_eV": -0.64, "growth_for_these_energies": {"favours_the_defect": "most", "chemical_potentials_from_elements_at_0_K_eV": {"Si": -3.0, "Ga": -0.59}, "in_equilibrium_with": ["solid Ga₂O₃ from the Materials Project", "solid InO from Alexandria", "solid In₂Si₂O₇ from the Materials Project"]}}, "structure": {"cell": {"a": 3.321, "c": 12.045}, "sites": [["In", "2a", 0, 0, 0], ["Ga", "2c", "1/3", "2/3", 0.25], ["O", "2b", 0, 0, 0.25], ["O", "4f", "1/3", "2/3", 0.0875]], "relaxed_in": "r²SCAN", "starting_structure": "a measured one from the Crystallography Open Database"}, "ground_state": {"method": "r²SCAN", "program": "our DFT code", "energy_above_hull_meV_per_atom": 0, "magnetic_order": "none"}, "notes_on_the_results": {"notes": ["Aligned by the mean electrostatic potential, HSE06's valence-band top lies 0.80 eV below r²SCAN's, and its conduction-band bottom 0.25 eV above r²SCAN's, whose gap is 2.22 eV with the supercell's settings. Unless it is said below, a deep level stays put while those edges move, so its depth changes by that edge's shift.", "With r²SCAN, VASP also relaxed the states that are stable or nearly so in a larger supercell, of 190 atoms whose images lie 13.8 Å apart, and corrected them likewise. That changed their energies by −0.01 eV at +1. The results include those changes, while the structures and any other state's energy are the first cell's. Counting from the valence-band top, the first cell alone gave (+1/0) shallow, about 0.024 eV from the conduction-band bottom by a hydrogen-like model.", "The level (+1/0) is shallow: no deeper state of its electron was found by a search that began in PBEsol, and a hydrogen-like model with a calculated band mass of 0.23 free-electron masses binds it by roughly 0.024 eV.", "At a charge of +1, it has 5 O at 1.72 to 1.82 Å, where Ga had 5 O at 1.92 to 1.96 Å.", "At a charge of −1 the extra electrons spread widely from each of the search's usual starting structures that settled in PBEsol, whose conduction band lies too low. So four distorted starting structures were relaxed again at a k-point where that band lies 1.38 eV higher. None gave a settled structure with those electrons localised in the gap. A DX centre isn't ruled out.", "O₂ is taken as no richer than at 1000 K and 1 bar, and all else is at 0 K. With the Fermi level less than 2.28 eV above the valence-band top its energy is below zero, so it would form until it had pushed the Fermi level back.", "Only the nearest neighbours are listed, so longer bonds may be left out. HSE06 often makes so wide a gap too narrow, by a few tenths of an eV or, in the widest, by over 2 eV, so levels may lie further from one edge or both than is given, and one just inside the true gap may be missed. The edges' error also passes into the formation energies of charged states, and of those with a shallow or localised carrier."]}, "run_times": {"this_property": ["Our DFT code, r²SCAN single point (10 atoms, 98 k-points): 6 s on 4 vCPUs (Intel Xeon Platinum 8259CL).", "Our DFT code, HSE06 single point with band energies (10 atoms, 98 k-points, bands at 5 k-points): 22 s on 16 vCPUs (AMD EPYC).", "Our DFT code, r²SCAN single point with band energies (10 atoms, 243 k-points, bands at 4 k-points): 4 s on 4 vCPUs (AMD EPYC 9R05).", "Our DFT code, r²SCAN DFPT Γ-point phonons, permittivity and Born charges with their ground state (10 atoms, 192 k-points, further k-points of its own for the field's response): 4 s on one H100 GPU.", "pydefect, finite-size charge corrections, 10 runs: 2 to 3 s each on 4 vCPUs (AMD EPYC), summing to 24 s.", "Its runs, timed or not, include those on the perfect crystal, and any on an element, but not those behind its hull of competing phases."]}}